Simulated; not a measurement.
{"property": "adsorption energy", "adsorbate": "Zr(NEtMe)4", "adsorbate_name": "tetrakis(ethylmethylamido)zirconium", "adsorbate_formula": "C12H32N4Zr", "surface": "bare Pd(111)", "series": ["Adsorption of compounds of Zr on bare Pd(111), changing the ligands", "Adsorption of Zr(NEtMe)4 on the close-packed faces of bare metals, changing the metal"], "definition": "The energy of the slab with one adsorbate, less those of the relaxed clean slab and the free adsorbate, so that a negative one means binding. It has no zero-point, thermal or spin–orbit term.", "method": "Plane-wave PAW DFT, with a dipole correction and Gaussian smearing of 0.2 eV, extrapolated to none. r²SCAN+rVV10 relaxed the slabs at a cutoff of 570 eV with a shifted 2×2 mesh, and their energies are single points with a shifted 3×3 mesh. rev-vdW-DF2 and vdW-DF2 each relaxed the lowest structure and its references again, with no search of its own (so a looser form may be lower in it) and with the slab scaled to its own lattice, at 510 eV (570 for vdW-DF2). The free adsorbate is in a box, at Γ with 0.01 eV of smearing, relaxed from a conformer that the learned potential OrbMol chose. The DFT code's cutoffs are the middle of a smooth edge, and its single points have its search for lower electronic states. The slab's runs have no spin, though r²SCAN+rVV10 would lower the clean one's free energy at this smearing by 0.71 eV by making it magnetic, which is probably an artefact.", "slab": "The slab was cut from the bulk crystal, with 4 atomic layers. The lowest 2 are held at the bulk's places. Its pattern was then repeated in a wider cell. Its cell has 100 Pd, and one adsorbate on one side, which is 0.61 per nm².", "search": "The learned potential PET-MAD with D3 and another learned potential proposed poses from 240 starts and 48 further moves. DFT took a few steps in 10 trials, and went on to relax 2. The search was for the whole molecule, and didn't look for its reactions, whose products may lie much lower. Starts were put in contact, so a barrier may lie between the gas and a structure here.", "known_errors": "Against 16 measured energies of NH₃ and small organic molecules on Cu, Ag, Au and Pt, r²SCAN+rVV10 failed our check. It missed them by 0.22 eV on average (31% of their mean), always binding too strongly, and changes between like cases by 0.22 eV (42%). The other methods' errors in the energies were 11% in rev-vdW-DF2, 34% in vdW-DF2 and 55% in RPBE (4 cases). None of those adsorbates had Zr. Against the RPA on its own structures, on Cu, Ru, Mo and TiN, r²SCAN+rVV10 bound molecules more strongly by 0.42 eV on average (44%, in 38 cases), and atoms and radicals by 0.45 eV (12%, in 17). rev-vdW-DF2 did so by 21% and 13%. In 70 random cases, two searches that were at least as thorough as this one differed by over 0.05 eV in five (by up to 1.2 eV, or about 50%), and in a sixth only one of them found a minimum with the molecule whole. So a lower structure is missed in a few per cent or more. In 25 cases, 1.3 to 2 times the area moved the energy by 0.02 eV on average (1%), and 0.19 at most. On ten metallic faces two more held layers moved CO's and O's energies by 0.06 eV on average (2%), and by 0.13 at most.", "adsorption_energy_eV": {"r²SCAN+rVV10": -3.85, "rev-vdW-DF2": -3.12, "vdW-DF2": -1.94}, "agreement": "The 3 functionals agree on the sign. They span 1.91 eV, or 50% of r²SCAN+rVV10's value.", "log10_of_the_desorption_rate_per_s": {"about": "Only an estimate, which takes the binding energy for the barrier. Its prefactor of 1e16 per second is assumed, and could be off by two or three powers of ten. Each 0.1 eV of error in the energy is about another, and r²SCAN+rVV10 mostly binds too strongly, so the true rate is probably higher, and may lie outside the range. A reaction may come first.", "150 °C": {"r²SCAN+rVV10": -30, "range_over_the_functionals": [-30, -7]}, "300 °C": {"r²SCAN+rVV10": -18, "range_over_the_functionals": [-18, -1]}}, "in_r²SCAN+rVV10": {"geometry": {"about": "A bond here is a distance within 0.4 Å of the sum of two covalent radii, or 0.3 Å with H.", "binding": "Its Zr is bonded to 2 Pd of the surface; 3 of its N are each bonded to 1 Pd of the surface.", "bonds_to_the_surface": {"adsorbate Zr (which had bonds to 4 N) to surface Pd": {"ang": [2.79, 2.86], "bond_index_ICOBI": [0.33, 0.23]}, "adsorbate N (which had bonds to 2 C and 1 Zr) to surface Pd": {"ang": [2.18, 2.19, 2.23], "bond_index_ICOBI": [0.32, 0.32, 0.27]}}, "height_of_its_lowest_N_over_the_outermost_Pd_ang": 2.32, "its_most_changed_bonds_free_and_adsorbed_ang": {"Zr–N": [[2.063, 2.198], [2.072, 2.194], [2.076, 2.167], [2.054, 2.09]], "C–N": [[1.449, 1.478], [1.45, 1.473], [1.45, 1.471], [1.45, 1.467]], "C–C": [[1.52, 1.507], [1.519, 1.524], [1.527, 1.525], [1.527, 1.529]]}, "largest_move_in_the_slab_but_for_H_ang": {"Pd": 0.27}, "shortest_distance_to_its_periodic_images_ang": 4.99}, "parts_of_the_energy_eV": {"straining_the_slab": 0.37, "straining_the_adsorbate": 1.32, "between_its_periodic_images_without_the_slab": -0.01, "joining_the_two_in_those_shapes": -5.53}, "rVV10's_term_within_the_whole_eV": -1.6, "bader_charges_e": {"net_on_the_adsorbate's_atoms": 0.48, "at_its_closest_bonds_before_and_after": {"adsorbate Zr (which had bonds to 4 N)": [2.37, 2.28], "adsorbate N (which had bonds to 2 C and 1 Zr)": [-1.26, -1.13], "surface Pd": [-0.03, -0.03]}}, "dipole_of_the_free_adsorbate_debye": 0.41, "work_function_clean_and_covered_eV": [5.32, 3.76], "d_band_centre_of_the_clean_site_from_the_fermi_level_eV": {"Pd": -1.82}, "other_relaxed_structures": [{"binding": "Its Zr is bonded to 3 Pd of the surface; 3 of its N are each bonded to 1 Pd of the surface.", "closest_bonds": ["adsorbate Zr (which had bonds to 4 N) to surface Pd, 2.82 Å", "adsorbate Zr (which had bonds to 4 N) to surface Pd, 2.87 Å"], "energy_from_the_same_zero_eV": -3.81}], "structure": {"about": "In Å, from the slab's nearest atom, with z along the outward normal.", "cell_ang": [[13.755, 0.0, 0.0], [-6.877, 11.912, 0.0], [0.0, 0.0, 31.0]], "adsorbate": ["Zr 1.32 -4.01 2.59", "C 0.20 -0.61 4.20", "C 0.31 -0.98 2.72", "N 1.46 -1.83 2.37", "C 2.70 -1.13 2.73", "H 0.27 -1.50 4.83", "H 0.97 0.10 4.51", "H -0.77 -0.13 4.37", "H 0.38 -0.04 2.13", "H -0.60 -1.48 2.40", "H 3.58 -1.66 2.37", "H 2.72 -0.12 2.26", "H 2.78 -0.98 3.81", "C -0.33 -3.69 6.65", "C 0.31 -4.65 5.65", "N 1.19 -4.03 4.67", "C 2.35 -3.43 5.30", "H -0.94 -2.94 6.15", "H 0.42 -3.17 7.26", "H -0.98 -4.25 7.33", "H 0.88 -5.41 6.21", "H -0.48 -5.17 5.12", "H 2.10 -2.55 5.92", "H 3.07 -3.07 4.56", "H 2.88 -4.15 5.94", "C -2.16 -3.40 3.13", "C -1.86 -4.86 2.90", "N -0.50 -5.18 2.46", "C -0.27 -6.60 2.76", "H -2.10 -2.82 2.20", "H -1.48 -2.97 3.87", "H -3.18 -3.28 3.50", "H -2.06 -5.42 3.82", "H -2.59 -5.28 2.16", "H -0.35 -6.79 3.84", "H 0.70 -6.93 2.40", "H -1.02 -7.23 2.25", "C 3.24 -6.83 4.25", "C 3.33 -6.54 2.76", "N 3.21 -5.11 2.39", "C 4.45 -4.43 2.79", "H 3.30 -7.91 4.40", "H 2.29 -6.48 4.66", "H 4.05 -6.37 4.82", "H 2.56 -7.10 2.23", "H 4.30 -6.91 2.36", "H 5.32 -4.88 2.25", "H 4.65 -4.54 3.86", "H 4.43 -3.38 2.53"], "nearest_atoms_of_the_slab": ["Pd 0.00 0.00 0.00", "Pd 1.41 -2.36 0.25", "Pd 2.82 -4.84 0.26", "Pd -2.78 -4.82 0.00", "Pd -0.04 -4.83 0.30", "Pd 5.58 -4.82 0.00", "Pd 2.81 0.00 -0.01", "Pd -1.38 -7.24 -0.01", "Pd -1.38 -2.41 0.02", "Pd 4.18 -7.24 0.00", "Pd 1.40 -7.22 0.00", "Pd 4.19 -2.42 0.01", "Pd -4.12 -2.42 0.03", "Pd -4.11 -7.20 0.04", "Pd 2.77 -9.59 0.03", "Pd 1.40 2.35 0.04", "Pd 0.03 -9.59 0.03", "Pd 5.55 -0.04 0.03", "Pd -2.74 -0.04 0.03", "Pd 6.92 -7.20 0.04", "Pd -1.35 2.33 0.03", "Pd 4.16 2.33 0.03", "Pd -5.48 -4.81 0.03", "Pd 6.91 -2.42 0.03"]}}, "as_the_other_functionals_relaxed_it": {"rev-vdW-DF2": {"lattice_longer_by_percent": 0.6, "bond_from_its_Zr_to_Pd_ang": 2.8}, "vdW-DF2": {"lattice_longer_by_percent": 5.1, "binding": "Its Zr is bonded to 1 Pd of the surface; 3 of its N are each bonded to 1 Pd of the surface.", "bond_from_its_Zr_to_Pd_ang": 2.96}}, "orbital_levels_from_the_vacuum_eV": {"about": "An empty level within 1.2 eV of the vacuum is left out.", "r²SCAN+rVV10": {"free_adsorbate": {"highest_filled": -4.65}}}, "runs_below": "They are those on the slab with its adsorbate, and any that ran out of memory. The references' had like inputs, and are left out with their warnings. The first steps were stopped after six on purpose, which the DFT code can call a failure.", "run_times": ["relaxations with a learned potential, and not DFT (149 atoms): 36 s on one shared H100.", "search for poses with the learned potential PET-MAD-S 1.6.0 and D3 (149 atoms): 2,560 s on 16 vCPUs (AMD EPYC).", "run in the DFT code that needed more memory, 6 runs: 216 to 627 s each on 8 vCPUs (AMD EPYC, Intel Xeon).", "r²SCAN+rVV10 first steps from several poses in the DFT code, 3 runs (149 atoms): 829 to 4,209 s each on 16 vCPUs (AMD EPYC, Intel Xeon).", "r²SCAN+rVV10 relaxation, 2 runs (149 atoms): 165 to 189 s each on 16 vCPUs (AMD EPYC).", "r²SCAN+rVV10 single point, 2 runs (149 atoms): 370 to 732 s each on 32 vCPUs (AMD EPYC).", "rev-vdW-DF2 relaxation (149 atoms): 416 s on 16 vCPUs (Intel Xeon).", "rev-vdW-DF2 single point (149 atoms): 151 s on 32 vCPUs (AMD EPYC).", "vdW-DF2 relaxation (149 atoms): 670 s on 16 vCPUs (AMD EPYC).", "vdW-DF2 single point (149 atoms): 152 s on 32 vCPUs (AMD EPYC)."]}